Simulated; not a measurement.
{"formula": "HfRuIr6", "space_group": "P4/mmm", "property": "optical response and colour of a metal", "method": {"name": "r²SCAN", "program": "dft", "known_error": "In our tests on 21 metals, its reflectance near 633 nm missed the measured one by 4 percentage points in the median, but by 19 to 28 in copper, TiN and AuAl₂, and in an earlier test by 38 in VN."}, "notes": ["The spectrum is that of independent particles, without local fields or spin–orbit coupling. The free electrons' damping isn't calculated, but taken as 0.1 eV. The transitions between bands are smeared by 0.1 eV, and their lifetimes, which would smooth peaks and dips, are left out.", "A reflectance is a flat surface's at normal incidence, and the colour is that of its mirror reflection in daylight. They and ε are means over polarisations. The film is free-standing and has that mean ε, and the sunlight is AM1.5G. The sphere is far smaller than the wavelength, and a value for a range is a mean over photon energy.", "The lowest plasmon is taken as the first energy at which ε₁ rises through zero with an ε₂ under 2, or under 5 if that zero is sharp."], "structure": {"cell": {"a": 5.514, "c": 3.876}, "sites": [["Hf", "1a", 0, 0, 0], ["Ru", "1c", 0.5, 0.5, 0], ["Ir", "2f", 0, 0.5, 0], ["Ir", "4k", 0.2598, 0.2598, 0.5]], "relaxed_in": "r²SCAN", "starting_structure": "a calculated one from the Alexandria database"}, "values": {"unscreened_plasma_energy_of_free_electrons_eV": 5.67, "polarisation_of_plasmon_and_onset": "none, as they are those of the mean ε", "lowest_plasmon_eV": null, "interband_onset_eV": null, "reflectance_percent": {"450 nm": 63, "550 nm": 66, "633 nm": 66, "650 nm": 66}, "permittivity_at_633_nm": {"ε1": -7.2, "ε2": 35}, "interband_ε2": {"0.5 eV": 137, "0.75 eV": 87, "1 eV": 61, "1.25 eV": 49, "1.5 eV": 42, "2 eV": 34, "3 eV": 20, "5 eV": 11}, "plasmonic_quality_−ε1/ε2_at_633_nm": 0.21, "colour_CIELAB": {"L*": 85, "a*": -2, "b*": 2, "C*": 3}, "sunlight_absorbed_by_an_opaque_piece_percent": 30, "daylight_through_a_10_nm_film_percent": 11, "width_of_hyperbolic_range_eV": 0.0, "absorption_of_a_small_sphere_in_water_um2_per_um3": {"400 to 700 nm": 9.5, "700 to 1350 nm": 2.9}, "mean_interband_ε2_from_800_to_2500_nm": 70}, "ground_state": {"method": "r²SCAN", "program": "dft", "energy_above_hull_meV_per_atom": 61, "magnetic_order": "none"}, "notes_on_the_results": {"notes": ["The free electrons' plasma energy is 5.67 eV (5.6 across c and 5.7 along c). The mean ε₁ first rises through zero at 13.72 eV, but with an ε₂ of 2.1 that is too damped to count as a plasmon. With such a loss a zero counts only if its width is under a fifth of its energy, and this one's width is 5.31 eV. The mean ε has no plasmon up to 24 eV.", "The mean ε₂ of the transitions between bands is already over 1 at 0.3 eV, the lowest energy that is looked at, so no onset is given.", "At 633 nm, depending on the polarisation, it reflects 65% across c and 68% along c, a contrast of 3 points.", "The absorption of a small sphere of it in water has no strong, clear peak between 0.5 and 5 eV, but rises to 46 μm² per μm³ by 5 eV. The sphere's plasmon needs ε₁ near −3.5 and a small ε₂."]}, "run_times": {"this_property": ["r²SCAN single point with independent-particle optics (8 atoms, 504 k-points, 252-point k-mesh for the optics, 153 bands, k·p interpolation between the k-points): 89 s on 4 vCPUs (AMD EPYC)."]}}